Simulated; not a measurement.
{"capacitor": "A film of wurtzite Ga₀.₆₇Sc₀.₃₃N (0001), 8 cation planes thick, at the polar bulk's lattice, between Re(0001) electrodes", "model": "It's a periodic stack at 0 K, which starts as one domain with abrupt, coherent interfaces, though the search may move their outermost anions. One slab of the electrode joins the film's top to the next image's bottom, which shorts the capacitor. The cell's area is 28.4 Å², each plane has 3 of the film's cations, and the electrodes are strained onto it. The alloy is one ordered arrangement, with the same composition in every layer, and its rarer cations in zigzag chains of neighbours across the film, so its gap can differ from a random alloy's. Unless a change is named, the film starts stoichiometric, in whole bilayers. Polarisation is counted from the flat, layered form's, so it points to the metal-polar face.", "method": "Plane-wave PAW DFT in VASP 6.6.1 at 520 eV, with 5 irreducible k-points, Gaussian smearing of 0.15 eV and no spin. For each face the learned potential PET-MAD proposed structures, from a basin-hopping search of the registry and the outermost atoms' places, at one orientation of the electrode. Where it found several low ones, they were ranked by three DFT steps each, in a film of 6 cation planes whose middle was held as in the bulk. The whole stack's atoms and its third cell vector were then relaxed in r²SCAN+rVV10, with PET-MAD proposing the steps. Every other method is a single point on that structure. A barrier is the distance from the Fermi level to the film's band edge, extrapolated to its outermost cations along the straight line of the electrostatic potential at its middle's atoms, whose slope is the field. In a polar (001) fluorite that line is fitted with a tail from each face, which falls to 31% a plane, so its field is the one that the middle would have without the faces' distortions. r²SCAN+rVV10's edges are those of a crystal that repeats the film's middle, on a Γ-centred mesh and without spin–orbit coupling. Each other method's edges are those, moved by its difference from r²SCAN+rVV10 in the bulk. r²SCAN+rVV10, PBEsol, LDA and RPBE, whose gaps are too small, are each self-consistent in the whole stack. The values with HSE06's edges keep r²SCAN+rVV10's potential and Fermi level in the stack. The polarisation is the Berry phase of the crystal that repeats the middle, and the displacement field adds the electrons' response to the film's field, by PBEsol's optical permittivity. A layer's offset is null where it lacks a fifth or more of the bulk's anions. A contact is a pair within 1.2 times the sum of its covalent radii, and isn't a bond where anions lie between two metals.", "known_errors": "These ideal interfaces miss our marks against measured ones, which are rough, oxidised and full of defects. Our 52 barriers with HSE06's edges are a mean of 0.6 eV (28%) off, counting three that we couldn't calculate as wholly wrong, and their changes between electrodes 0.47 eV (94%), with 71% of signs right. In GaN the Fermi level always came out too near the valence band, by up to 1.2 eV. In our own tests, HSE06 in the whole stack differed from its edges alone by a mean of 0.15 eV, and by up to 0.7 (25%). An electrode twice as thick moved two stacks' barriers by up to 0.07 eV (3%), and Quantum ESPRESSO matched VASP's PBEsol barriers to a mean of 0.01 eV (under 1%). The barriers' changes on switching also miss our mark. Eight are a mean of 0.7 eV (130%) from measured ones, which is worse than guessing no change. SrRuO₃'s screening length on BaTiO₃ is 2.1 and 3.4 times two measured ones. An electrode twice as thick moved two stacks' changes by 0.05 eV (14 and 10%). Faces of nearly the same energy can have very different barriers, and the search can miss a lower one. Between HfO₂, Hf₀.₅Zr₀.₅O₂ and ZrO₂ on one electrode, beyond the usual shift between those films, 30% of the barriers differed by over 0.25 eV (14% of their mean), and the worst by 2.5 eV, which can reverse the change on switching. So such a difference may come from the face that was found, and not from the film or electrode.", "numerical_checks": "The relaxation took 6 DFT points, and left a largest force of 0.023 eV/Å. A single point with spin ended with no moment over 0.05 µB. A finer k-mesh moves PBEsol's barriers by up to 0.013 eV (0.4% of its gap), and the voltage across the film from 0.128 to 0.105 V (by 18%).", "doubts": ["Some of these results are doubtful; see the notes after them."], "the_film's_bulk": {"lattice": "stress-free", "atoms_in_its_cell": 12, "that_cell's_r²SCAN+rVV10_edges_A": [5.725, 5.725, 5.174], "angles_deg": [90.0, 90.0, 120.0], "gaps_eV": {"r²SCAN+rVV10": 3.49, "PBEsol": 3.05, "LDA": 3.09, "RPBE": 3.19, "HSE06": 4.32}, "the_polar_phase's_r²SCAN+rVV10_polarisation_across_the_film_uC_per_cm2": 114.9, "its_PBEsol_optical_permittivity": 6.32}, "the_electrodes": {"crystal": "hcp Re", "face": "Re(0001)", "r²SCAN+rVV10_bulk_a_b_c_A": [2.756, 2.756, 4.456], "principal_strains_to_fit_the_film_percent": [3.9, 3.9], "atomic_planes": 6, "atoms_in_its_first_plane": {"Re": 4}}, "on_switching": {"about": "The downward state is the upward one inverted. Each polarity has its own lowest interfaces, so these include any change in their bonding or registry, which a real electrode may not follow. The effective screening length is ε₀ times the barrier's change over the displacement field's, and is negative where that bonding outweighs the imperfect screening.", "either_electrode": {"electron_barrier_with_the_polarisation_pointing_away_less_towards_it_eV": {"r²SCAN+rVV10": -0.15, "PBEsol": -0.13, "LDA": -0.11, "RPBE": -0.14, "the_methods_agree_in_sign": "yes", "PBEsol_on_a_finer_k-mesh": -0.1}, "r²SCAN+rVV10_effective_screening_length_A": -0.006}}, "polarised_upwards": {"outcome": "It stays polar, with 101% of the bulk's polarisation across its middle.", "between_the_outermost_cation_planes_A": 18.13, "barriers_at_the_bottom_and_top_eV": {"HSE06's edges on r²SCAN+rVV10's line-up": {"for_electrons": [1.88, 2.03], "for_holes": [2.39, 2.25]}, "r²SCAN+rVV10": {"for_electrons": [1.56, 1.7], "for_holes": [1.89, 1.74]}, "PBEsol": {"for_electrons": [1.31, 1.44], "for_holes": [1.69, 1.56]}, "LDA": {"for_electrons": [1.37, 1.49], "for_holes": [1.68, 1.56]}, "RPBE": {"for_electrons": [1.41, 1.54], "for_holes": [1.73, 1.6]}, "PBEsol_on_a_finer_k-mesh": {"for_electrons": [1.32, 1.43], "for_holes": [1.68, 1.57]}}, "upward_field_in_the_film_MV_per_cm": {"r²SCAN+rVV10": 0.8, "PBEsol": 0.7, "LDA": 0.6, "RPBE": 0.8}, "r²SCAN+rVV10_in_the_middle": {"upward_polarisation_of_its_structure_at_no_field_uC_per_cm2": 115.7, "upward_displacement_field_uC_per_cm2": 116.1, "strain_across_the_film_percent": 0.3}, "r²SCAN+rVV10_cation_planes_from_the_bottom": {"height_A": [0.0, 2.54, 5.12, 7.72, 10.31, 12.9, 15.49, 18.13], "cations'_offset_above_their_layer's_anions_A": [0.82, 0.55, 0.58, 0.59, 0.59, 0.59, 0.58, 0.64], "that_offset_in_the_bulk_A": [0.58, 0.58, 0.58, 0.58, 0.58, 0.58, 0.58, 0.58], "states_at_the_Fermi_level_per_eV_and_cation": [0.066, 0.006, 0.00076, 0.00018, 0.00043, 0.003, 0.019, 0.056], "cations'_mean_Bader_charge_e": [1.34, 1.7, 1.7, 1.7, 1.7, 1.7, 1.69, 1.41]}, "r²SCAN+rVV10_interfaces": {"bottom": {"outermost_cations_to_the_electrode's_first_plane_A": 2.42, "that_plane's_buckling_A": 0.21, "outermost_non-metals'_heights_beyond_those_cations_A": {"N": [0.04, 1.2, 1.24]}, "contacts_from_the_film_to_the_electrode": [{"pair": "N–Re", "per_nm2": 24.7, "shortest_and_mean_A": [2.06, 2.14]}, {"pair": "Ga–Re", "per_nm2": 14.1, "shortest_and_mean_A": [2.57, 2.76]}, {"pair": "Sc–Re", "per_nm2": 10.6, "shortest_and_mean_A": [2.93, 2.99]}], "this_face_has_reacted": "The electrode took 2 of the film's N in each cell, against 3 of its cations in a plane.", "Bader_charge_of_the_electrode's_nearer_half_e_per_nm2": 5.16, "outermost_non-metals'_mean_Bader_charges_e": {"N": -1.46}, "search": "PET-MAD relaxed 192 structures, and DFT tried 4. In J/m² over the chosen one they had 0.00, 0.27, 0.27, 0.37 in r²SCAN+rVV10, roughly, and 0.00, 0.08, 0.21, 0.27 on PET-MAD."}, "top": {"outermost_cations_to_the_electrode's_first_plane_A": 2.45, "that_plane's_buckling_A": 0.2, "outermost_non-metals'_heights_beyond_those_cations_A": {"N": [-0.66, -0.65, -0.61]}, "contacts_from_the_film_to_the_electrode": [{"pair": "Sc–Re", "per_nm2": 17.6, "shortest_and_mean_A": [2.68, 3.54]}, {"pair": "Ga–Re", "per_nm2": 21.1, "shortest_and_mean_A": [2.82, 2.88]}], "Bader_charge_of_the_electrode's_nearer_half_e_per_nm2": -1.73, "outermost_non-metals'_mean_Bader_charges_e": {"N": -1.64}, "search": "PET-MAD relaxed 192 structures, and DFT tried 4. In J/m² over the chosen one they had 0.36, 0.24, 0.00, 0.09 in r²SCAN+rVV10, roughly, and -0.10, -0.01, 0.00, 0.00 on PET-MAD."}}, "r²SCAN+rVV10_structure": {"formula": "N24Sc8Ga16Re24", "cell_A": [[5.725, 0.0, 0.0], [-2.862, 4.958, 0.0], [-0.65, 1.406, 33.745]], "atoms_x_y_z_A": "Re -1.56 4.39 -6.78; Re -0.13 1.92 -6.78; Re 1.27 4.38 -6.75; Re 2.73 1.91 -6.74; Re 4.18 1.07 -4.55; Re 2.75 3.57 -4.53; Re 1.23 1.02 -4.51; Re -0.22 3.52 -4.50; Re 2.69 1.90 -2.54; Re 1.24 4.36 -2.45; Re -0.05 1.96 -2.37; Re -1.48 4.45 -2.33; N 4.13 1.08 -1.24; N 2.66 3.47 -1.20; Ga -0.01 3.23 -0.09; N -1.03 4.86 -0.04; Ga 2.67 1.63 0.02; Sc 5.56 0.16 0.07; N 0.14 3.11 1.88; N 2.98 1.81 1.89; N 2.73 4.95 2.19; Sc -0.89 4.91 2.35; Ga -0.95 1.69 2.63; Ga 1.91 3.24 2.63; N -0.83 4.94 4.53; N 4.70 1.77 4.54; N 1.84 3.17 4.55; Sc 2.85 4.95 5.02; Ga 2.86 1.64 5.16; Ga 0.00 3.29 5.17; N 0.07 3.20 7.11; N 2.93 1.72 7.11; N 2.79 4.94 7.16; Sc -0.91 4.94 7.71; Ga -0.95 1.66 7.72; Ga 1.92 3.27 7.72; N 4.70 1.73 9.67; N 1.84 3.20 9.67; N -0.88 4.95 9.82; Sc 2.81 4.95 10.30; Ga 0.01 3.26 10.32; Ga 2.87 1.68 10.32; N 0.08 3.20 12.26; N 2.94 1.74 12.27; N 2.79 4.95 12.42; Sc -0.89 4.95 12.88; Ga -0.96 1.68 12.92; Ga 1.91 3.26 12.92; N 4.70 1.75 14.86; N 1.84 3.18 14.86; N -0.85 4.95 15.01; Sc 2.80 4.95 15.42; Ga 0.02 3.25 15.52; Ga 2.88 1.69 15.52; N 0.08 3.18 17.47; N 2.94 1.76 17.47; N 2.74 4.95 17.52; Sc -0.94 4.95 18.03; Ga -0.95 1.65 18.18; Ga 1.92 3.28 18.18; Re 2.16 4.93 20.50; Re 3.47 2.42 20.55; Re 0.60 2.46 20.55; Re -0.74 4.92 20.70; Re 2.07 3.29 22.59; Re 3.56 0.79 22.62; Re 0.63 0.80 22.62; Re -0.80 3.23 22.63; Re 2.09 0.01 24.87; Re 0.65 2.49 24.87; Re 2.07 4.96 24.89; Re 3.49 2.49 24.90"}}, "notes_on_the_results": {"doubts": ["In this stack, the bottom face reacted in the search and isn't abrupt, as the electrode took 2 of the film's N in each cell, against 3 of its cations in a plane."]}, "run_times": ["r²SCAN+rVV10 relaxation of the film's bulk crystal in VASP (12 atoms): 2,626 s on 32 vCPUs (AMD EPYC).", "r²SCAN+rVV10, PBEsol, LDA, RPBE, TASK band edges of the film's bulk crystal in VASP (12 atoms): 239 s on 32 vCPUs (AMD EPYC).", "HSE06 band edges of the film's bulk crystal in VASP (12 atoms): 3,749 s on 32 vCPUs (AMD EPYC).", "r²SCAN+rVV10 Berry phases and PBEsol optical permittivity of the film's bulk crystal in VASP (12 atoms): 886 s on 32 vCPUs (AMD EPYC).", "r²SCAN+rVV10 relaxation of an electrode's bulk crystal in VASP (2 atoms): 252 s on 16 vCPUs (AMD EPYC).", "search for an interface's structure with the learned potential PET-MAD, 2 runs (48 atoms): 230 to 235 s each on 32 vCPUs (AMD EPYC, Intel Xeon).", "first relaxation of a capacitor with the learned potential PET-MAD, 8 runs (60 to 72 atoms): 13 to 20 s each on 8 vCPUs (AMD EPYC).", "r²SCAN+rVV10 relaxation of a capacitor in VASP, with steps from PET-MAD, 8 runs (60 to 72 atoms): 1,213 to 2,793 s each on 32 vCPUs (AMD EPYC).", "r²SCAN+rVV10 single point of a capacitor in VASP, with Bader charges by critic2 (72 atoms): 1,093 s on 32 vCPUs (Intel Xeon).", "PBEsol, LDA, RPBE single points of a capacitor in VASP (72 atoms): 1,253 s on 32 vCPUs (AMD EPYC).", "PBEsol single point of a capacitor in VASP (72 atoms): 779 s on 32 vCPUs (Intel Xeon).", "r²SCAN+rVV10 single point of a capacitor with spin in VASP (72 atoms): 1,414 s on 32 vCPUs (AMD EPYC).", "r²SCAN+rVV10 band edges and Berry phase of a crystal that repeats the film's middle in VASP (12 atoms): 75 s on 32 vCPUs (Intel Xeon)."]}